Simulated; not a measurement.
{"formula": "BaTiGe3O9", "space_group": "P-6c2", "property": "electric field gradients and quadrupole couplings", "method": {"name": "r²SCAN", "program": "dft", "known_error": "In our tests on 74 crystals, 83 quadrupole couplings of various elements lay typically 10% from the measured ones, and within 25% four times in five, though small ones can be far off."}, "notes": ["The gradients are for atoms at rest. Vzz is the tensor's principal value of largest size. A coupling is the size of eQVzz/h, for the isotope's tabulated quadrupole moment Q (Stone, IAEA, INDC(NDS)-0833, 2021). A site's number counts its element's sites in the structure's order.", "The remaining notes are on the crystal's structure and ground state.", "In a wide-gap oxide of Ti, V, Nb, Ta, Mo or W, the gap in r²SCAN is typically 0 to 15% below the measured edge of absorption, by our tests."], "structure": {"cell": {"a": 6.825, "c": 10.201}, "sites": [["Ba", "2a", 0, 0, 0], ["Ti", "2c", "1/3", "2/3", 0], ["Ge", "6k", 0.4448, 0.0329, 0.25], ["O", "6k", 0.3929, 0.2634, 0.25], ["O", "12l", 0.1088, 0.4199, 0.1078]], "relaxed_in": "r²SCAN", "starting_structure": "a calculated one from the Materials Project"}, "values": {"sites": {"Ba": {"Vzz_1e21_V_per_m2": 13.5, "asymmetry": 0.0, "isotope": "137Ba", "quadrupole_coupling_size_MHz": 76.8, "highest_NQR_line_MHz": 38.4}, "Ti": {"Vzz_1e21_V_per_m2": -0.37, "asymmetry": 0.0, "Vzz_axis": "along c", "isotope": "49Ti", "quadrupole_coupling_size_MHz": 2.21, "highest_NQR_line_MHz": 0.473}, "Ge": {"Vzz_1e21_V_per_m2": 7.27, "asymmetry": 0.67, "isotope": "73Ge", "quadrupole_coupling_size_MHz": 34.4, "highest_NQR_line_MHz": 5.52}, "O1": {"Vzz_1e21_V_per_m2": 11.0, "asymmetry": 0.66, "isotope": "17O", "quadrupole_coupling_size_MHz": 6.84, "highest_NQR_line_MHz": 1.91}, "O2": {"Vzz_1e21_V_per_m2": 9.25, "asymmetry": 0.23, "isotope": "17O", "quadrupole_coupling_size_MHz": 5.73, "highest_NQR_line_MHz": 1.7}}}, "ground_state": {"method": "r²SCAN", "program": "dft", "energy_above_hull_meV_per_atom": 19, "magnetic_order": "none"}, "run_times": {"this_property": ["r²SCAN single point with electric field gradients (28 atoms, 144 k-points): 45 s on 4 vCPUs (AMD EPYC)."]}}